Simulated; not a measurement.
{"formula": "RbPb2LaBr8", "space_group": "P2/m", "property": "orbital make-up of the electronic states", "method": {"name": "r²SCAN+rVV10, with Löwdin's projections of the states", "program": "our DFT code", "known_error": "In our tests on 61 crystals, our DFT code and VASP agreed within 0.05 eV on a centre and 1 point on a share nine times in ten, but another choice of orbitals often changes a share by 10 to 60% of itself, and typically moves a centre by 0.1 eV, or by 0.3 for an early metal's d and 0.7 for a metal's p."}, "notes": ["Our DFT code projects the states on free atoms' orbitals, made orthogonal by Löwdin's method, and our own script averages over energy, so counts and shares are approximate.", "A shell's centre is the mean energy of the middle 80% of its filled states, over all its element's atoms, and its marks are the means around their 10% and 90% points. Its count includes its share of the bonds, so a formally empty shell has one too.", "Energies are from the valence-band top, and states are counted down to −12 eV, or −17 for Rb 4p, Pb 6s, Pb 6p, La 5d and Br 4p. A shell may have gaps between its marks, so its centre is a mean and needn't be a level. Weight in a distant band can pull a mark far out, and the centre too.", "The shares of the highest filled and the lowest empty state are means over any states that are degenerate with them. Those within 0.3 eV can differ, since a flatter band nearby can outweigh that state.", "The rest of the states lies in shells that aren't named, such as most elements' outer s, or in no orbital, as between the atoms. Most metals' empty p shells aren't projected on, so their neighbours' counts and shares take in part of that weight.", "The d shell of La is wide enough to take in part of the neighbours' states, so its weight in the filled states can be too high.", "The f shell of La is empty in the free atom, so its count is mixed in from other states, and its weight in the filled states depends much on the projection.", "r²SCAN puts the empty f levels of La too low, so their share of the lowest empty states can be too high.", "These states are calculated without spin–orbit coupling, which would split Br 4p, Pb 6p and Rb 4p.", "The remaining notes are on the crystal's structure and ground state.", "Without spin–orbit coupling, the gap in r²SCAN+rVV10 of a halide of Tl or Pb is typically about 10% too narrow.", "With spin–orbit coupling a gap in r²SCAN+rVV10 is usually too narrow, so it needn't be nearer the real one than the gap without."], "values": {"filled_shells": {"Rb 4p": {"electrons_per_atom": 6.0, "centre_eV": -9.1, "lower_mark_eV": -9.1, "upper_mark_eV": -9.1}, "Pb 6s": {"electrons_per_atom": 2.0, "centre_eV": -6.33, "lower_mark_eV": -7.5, "upper_mark_eV": -0.5}, "Pb 6p": {"electrons_per_atom": 1.3, "centre_eV": null, "lower_mark_eV": null, "upper_mark_eV": -1.6}, "La 5d": {"electrons_per_atom": 1.6, "centre_eV": null, "lower_mark_eV": null, "upper_mark_eV": -1.0}, "La 4f": {"electrons_per_atom": 0.2, "centre_eV": -1.08, "lower_mark_eV": -2.0, "upper_mark_eV": -0.5}, "Br 4p": {"electrons_per_atom": 5.5, "centre_eV": -1.41, "lower_mark_eV": -2.6, "upper_mark_eV": -0.6}}, "shares_within_0.3_eV_of_the_valence_band_top_percent": {"Br 4p": 81, "Pb 6s": 15, "La 5d": 1, "Pb 6p": 1, "La 4f": 1, "the rest": 1}, "shares_within_0.3_eV_of_the_conduction_band_bottom_percent": {"Pb 6p": 66, "La 4f": 12, "La 5d": 6, "Br 4p": 6, "the rest": 10}, "shares_of_the_highest_filled_state_percent": {"Br 4p": 81, "Pb 6s": 17, "La 5d": 1, "the rest": 1}, "shares_of_the_lowest_empty_state_percent": {"Pb 6p": 78, "Br 4p": 5, "La 5d": 3, "the rest": 14}}, "structure": {"cell": {"a": 6.908, "b": 9.278, "c": 7.14, "beta": 90.64}, "sites": [["Rb", "1a", 0, 0, 0], ["Pb", "2l", 0.5, 0.2459, 0.5], ["La", "1b", 0, 0.5, 0], ["Br", "2m", 0.2571, 0, 0.6139], ["Br", "2n", 0.2387, 0.5, 0.6548], ["Br", "4o", 0.2619, 0.2773, 0.1456]], "relaxed_in": "r²SCAN+rVV10", "starting_structure": "a calculated one from the Alexandria database"}, "ground_state": {"method": "r²SCAN+rVV10", "program": "our DFT code", "energy_above_hull_meV_per_atom": 95, "magnetic_order": "none"}, "notes_on_the_results": {"notes": ["Part of Pb 6p lies far down, among the s bands, which pull its lower mark down to −13.6 eV, and can pull its centre too, which comes out at −3.52 eV, so neither is given as a value.", "Part of La 5d lies far down, among the s bands, which pull its lower mark down to −13.3 eV, and can pull its centre too, which comes out at −3.04 eV, so neither is given as a value.", "The highest energy at which Rb 4p holds most of the states is −9.06 eV, and the next band begins 1.90 eV above that."]}, "run_times": {"this_property": ["Our DFT code, r²SCAN+rVV10 single point with density of states (12 atoms, 48 k-points, 384-point k-mesh for the density of states): 43 s on 16 vCPUs (Intel Xeon)."]}}